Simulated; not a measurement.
{"formula": "C13H16N4O5", "space_group": "Cc", "property": "orbital make-up of the electronic states", "method": {"name": "r²SCAN+rVV10, with Löwdin's projections of the states", "program": "our DFT code", "known_error": "In our tests on 61 crystals, our DFT code and VASP agreed within 0.05 eV on a centre and 1 point on a share nine times in ten, but another choice of orbitals often changes a share by 10 to 60% of itself, and typically moves a centre by 0.1 eV, or by 0.3 for an early metal's d and 0.7 for a metal's p."}, "notes": ["Our DFT code projects the states on free atoms' orbitals, made orthogonal by Löwdin's method, and our own script averages over energy, so counts and shares are approximate.", "A shell's centre is the mean energy of the middle 80% of its filled states, over all its element's atoms, and its marks are the means around their 10% and 90% points. Its count includes its share of the bonds, so a formally empty shell has one too.", "Energies are from the valence-band top, and states are counted down to −12 eV. A shell may have gaps between its marks, so its centre is a mean and needn't be a level. Weight in a distant band can pull a mark far out, and the centre too.", "The shares of the highest filled and the lowest empty state are means over any states that are degenerate with them. Those within 0.3 eV can differ, since a flatter band nearby can outweigh that state.", "The rest of the states lies in shells that aren't named, such as most elements' outer s, or in no orbital, as between the atoms.", "The remaining notes are on the crystal's structure and ground state.", "In a crystal of molecules, the gap in r²SCAN+rVV10 was typically 35 to 45% narrower than by G₀W₀ in our tests."], "caution": "Some of these results are doubtful; see the notes after them.", "values": {"filled_shells": {"C 2p": {"electrons_per_atom": 2.6, "centre_eV": -5.58, "lower_mark_eV": -9.8, "upper_mark_eV": -1.2}, "H 1s": {"electrons_per_atom": 0.6, "centre_eV": -6.5, "lower_mark_eV": -10.3, "upper_mark_eV": -3.7}, "O 2p": {"electrons_per_atom": 4.7, "centre_eV": -4.49, "lower_mark_eV": -8.7, "upper_mark_eV": -1.7}, "N 2p": {"electrons_per_atom": 3.2, "centre_eV": -5.67, "lower_mark_eV": -10.5, "upper_mark_eV": -1.8}}, "shares_within_0.3_eV_of_the_valence_band_top_percent": {"C 2p": 73, "O 2p": 24, "N 2p": 2, "the rest": 1}, "shares_within_0.3_eV_of_the_conduction_band_bottom_percent": {"C 2p": 61, "N 2p": 21, "O 2p": 13, "H 1s": 2, "the rest": 4}, "shares_of_the_highest_filled_state_percent": {"C 2p": 72, "O 2p": 25, "N 2p": 2, "the rest": 1}, "shares_of_the_lowest_empty_state_percent": {"C 2p": 60, "N 2p": 21, "O 2p": 13, "H 1s": 2, "the rest": 4}}, "structure": {"cell": {"a": 10.885, "b": 8.611, "c": 14.327, "beta": 108.21}, "sites": [["C", "4a", 0, 0.0198, 0], ["C", "4a", 0.037, 0.241, 0.2268], ["C", "4a", 0.0529, 0.3587, 0.2967], ["C", "4a", 0.1124, 0.1083, 0.2522], ["C", "4a", 0.1416, 0.3426, 0.3902], ["C", "4a", 0.2016, 0.0888, 0.345], ["C", "4a", 0.2042, 0.2636, 0.7186], ["C", "4a", 0.2156, 0.2073, 0.4142], ["C", "4a", 0.2547, 0.3086, 0.0889], ["C", "4a", 0.282, 0.4704, 0.2052], ["C", "4a", 0.3533, 0.3971, 0.8569], ["C", "4a", 0.3648, 0.348, 0.2431], ["C", "4a", 0.4436, 0.3422, 0.3425], ["H", "4a", 0.0007, 0.4323, 0.8226], ["H", "4a", 0.0285, 0.1373, 0.0244], ["H", "4a", 0.0428, 0.4843, 0.5572], ["H", "4a", 0.0851, 0.0545, 0.5135], ["H", "4a", 0.1012, 0.0174, 0.1979], ["H", "4a", 0.1373, 0.2362, 0.759], ["H", "4a", 0.1549, 0.4335, 0.4449], ["H", "4a", 0.1525, 0.2864, 0.6418], ["H", "4a", 0.2209, 0.254, 0.0176], ["H", "4a", 0.2595, -0.0158, 0.3638], ["H", "4a", 0.2712, 0.1671, 0.7246], ["H", "4a", 0.353, 0.1012, 0.5128], ["H", "4a", 0.3926, 0.1437, 0.1649], ["H", "4a", 0.4384, 0.1318, -0.008], ["H", "4a", 0.4362, 0.4739, 0.0385], ["H", "4a", 0.4663, 0.2452, 0.6549], ["O", "4a", 0.0188, 0.2635, 0.8836], ["O", "4a", 0.2993, 0.1965, 0.5062], ["O", "4a", 0.3523, 0.2825, 0.9077], ["O", "4a", 0.4524, 0.0501, 0.0412], ["O", "4a", 0.4788, 0.0124, 0.7702], ["N", "4a", 0.2128, 0.4458, 0.1099], ["N", "4a", 0.2772, 0.4026, 0.7604], ["N", "4a", 0.3454, 0.2459, 0.1657], ["N", "4a", 0.4291, 0.474, 0.3951]], "relaxed_in": "r²SCAN+rVV10", "starting_structure": "a measured one from the Crystallography Open Database"}, "ground_state": {"method": "r²SCAN+rVV10", "program": "our DFT code", "energy_above_hull_meV_per_atom": 166, "magnetic_order": "none"}, "notes_on_the_results": {"notes": ["What a shell has below the lowest energy that is counted, as in the 2s bands of N, O and F, is left out, so its count can be short. That limit may run through a band here, so the marks and centres of H 1s and N 2p may depend on it."]}, "run_times": {"this_property": ["Our DFT code, r²SCAN+rVV10 single point with density of states (76 atoms, 4×4×4 k-mesh, 9×9×9 k-mesh for the density of states): 16 min on 16 vCPUs (Intel Xeon)."]}}